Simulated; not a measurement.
{"formula": "MgCuAu4Zn2", "space_group": "R-3m", "property": "Bader charges", "method": {"name": "r²SCAN, with Bader's analysis of the density", "program": "our DFT code", "known_error": "In our tests on over 100 crystals, our DFT code's and VASP's mean charges of an element differed by 0.01 e in the median, and by about 0.3 e at most, in perchlorates, where our DFT code's match a calculation with all the electrons."}, "notes": ["Sites are numbered by element in the order of the structure's list, and are given only where an element's atoms differ by 0.05 e or more.", "A Bader charge is not an oxidation state: in a salt it's usually smaller, and in an alloy it also counts how the atoms share the space.", "Our own script averages the atoms' charges, and gives any maximum of the density on a bond between two like atoms of a non-metal or metalloid to those atoms.", "Electrons between the atoms, as in an electride, count as an atom's unless the density has a maximum there.", "The values leave out spin–orbit coupling."], "structure": {"cell": {"a": 4.466, "c": 21.815}, "sites": [["Mg", "3a", 0, 0, 0], ["Cu", "3b", 0, 0, 0.5], ["Au", "6c", 0, 0, 0.1277], ["Au", "6c", 0, 0, 0.379], ["Zn", "6c", 0, 0, 0.251]], "relaxed_in": "r²SCAN", "starting_structure": "a calculated one from the Alexandria database"}, "values": {"mean_charges_e": {"Mg": 1.64, "Cu": 0.35, "Au": -0.78, "Zn": 0.57}, "charges_of_unlike_sites_e": {"Au1": -0.62, "Au2": -0.95}, "mean_basin_volumes_Å3": {"Mg": 5.3, "Cu": 11.3, "Au": 21.4, "Zn": 11.7}}, "ground_state": {"method": "r²SCAN", "program": "our DFT code", "energy_above_hull_meV_per_atom": 11, "magnetic_order": "none"}, "run_times": {"this_property": ["Our DFT code, r²SCAN single point with Bader charges (8 atoms, 864 k-points): 24 s on 4 vCPUs (AMD EPYC)."]}}